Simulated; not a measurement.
{"formula": "La2Ni3AuSb4", "space_group": "P-4m2", "property": "optical response and colour of a metal", "method": {"name": "r²SCAN", "program": "dft", "known_error": "In our tests on 21 metals, its reflectance near 633 nm missed the measured one by 4 percentage points in the median, but by 19 to 28 in copper, TiN and AuAl₂, and in an earlier test by 38 in VN."}, "notes": ["The spectrum is that of independent particles, without local fields or spin–orbit coupling. The free electrons' damping isn't calculated, but taken as 0.1 eV. The transitions between bands are smeared by 0.1 eV, and their lifetimes, which would smooth peaks and dips, are left out.", "A reflectance is a flat surface's at normal incidence, and the colour is that of its mirror reflection in daylight. They and ε are means over polarisations. The film is free-standing and has that mean ε, and the sunlight is AM1.5G. The sphere is far smaller than the wavelength, and a value for a range is a mean over photon energy.", "r²SCAN misplaces the f levels of La, so the transitions from or to them are unreliable.", "The lowest plasmon is taken as the first energy at which ε₁ rises through zero with an ε₂ under 2, or under 5 if that zero is sharp. The strongest peak of energy loss can lie far higher. Over 8 eV ε₁ often grazes zero, so the plasmon can be many eV wide, and another zero could have counted. Its energy hasn't been tested against measurement."], "structure": {"cell": {"a": 4.591, "c": 10.117}, "sites": [["La", "2g", 0, 0.5, 0.2475], ["Ni", "1a", 0, 0, 0], ["Ni", "2g", 0, 0.5, 0.6125], ["Au", "1b", 0.5, 0.5, 0], ["Sb", "1c", 0.5, 0.5, 0.5], ["Sb", "1d", 0, 0, 0.5], ["Sb", "2g", 0, 0.5, 0.8599]], "relaxed_in": "r²SCAN", "starting_structure": "a calculated one from the Alexandria database"}, "values": {"unscreened_plasma_energy_of_free_electrons_eV": 3.27, "least_unscreened_plasma_energy_over_polarisations_eV": 2.91, "polarisation_of_plasmon_and_onset": "across c", "lowest_plasmon_eV": 14.39, "interband_onset_eV": null, "reflectance_percent": {"450 nm": 45, "550 nm": 50, "633 nm": 52, "650 nm": 52}, "permittivity_at_633_nm": {"ε1": 0.68, "ε2": 18}, "interband_ε2": {"0.5 eV": 62, "0.75 eV": 48, "1 eV": 24, "1.25 eV": 19, "1.5 eV": 23, "2 eV": 17, "3 eV": 12, "5 eV": 8.6}, "colour_CIELAB": {"L*": 76, "a*": 1, "b*": 5, "C*": 5}, "sunlight_absorbed_by_an_opaque_piece_percent": 46, "daylight_through_a_10_nm_film_percent": 28, "width_of_hyperbolic_range_eV": 0.0, "absorption_of_a_small_sphere_in_water_um2_per_um3": {"400 to 700 nm": 16, "700 to 1350 nm": 6.1}, "mean_interband_ε2_from_800_to_2500_nm": 33}, "ground_state": {"method": "r²SCAN", "program": "dft", "energy_above_hull_meV_per_atom": 57, "magnetic_order": "none"}, "notes_on_the_results": {"notes": ["The free electrons' plasma energy is 3.27 eV (3.4 across c and 2.9 along c). The plasmon is given for light polarised across c, where the crystal conducts best. That polarisation's ε₁ first rises through zero at 1.23 eV, but with an ε₂ of 22 that is too damped to count as a plasmon. The lowest zero that is sharp, or has little loss, is the plasmon at 14.39 eV.", "For light polarised across c, the ε₂ of the transitions between bands is already over 1 at 0.3 eV, the lowest energy that is looked at, so no onset is given. A clear window, in which it stays under 1 just above the plasmon, is looked for only where the plasmon lies under 5 eV.", "At 633 nm, by axis, ε is −2.6 + 17i across c and 7.3 + 18i along c. Depending on the polarisation, it reflects 55% across c and 47% along c, a contrast of 7 points by the unrounded values.", "The absorption of a small sphere of it in water has no strong, clear peak between 0.5 and 5 eV, but rises to 56 μm² per μm³ by 5 eV. The sphere's plasmon needs ε₁ near −3.5 and a small ε₂.", "From 4.31 eV to 5.59 eV, ε₁ is negative for one polarisation and positive for another, and that is the widest of several such stretches. But to count as hyperbolic it has to be larger in size than ε₂ in both, and no such range is 0.05 eV wide. Within that stretch it comes nearest at 4.96 eV, where ε is −1.7 + 8.8i across c and 1.1 + 7.8i along c."]}, "run_times": {"this_property": ["r²SCAN single point with independent-particle optics (10 atoms, 294 k-points, 147-point k-mesh for the optics, 178 bands, k·p interpolation between the k-points): 2.0 min on 4 vCPUs (AMD EPYC)."]}}